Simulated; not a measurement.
{"molecule": "BCl3(NMe3)", "what": "The cross section and rate for the ionisation of trichloro(trimethylamine)boron by electrons, with its polarisability, in the gas", "formula": "C3H9BCl3N", "ligands": {"NMe3": "trimethylamine"}, "about": "Each species is calculated as one molecule in vacuum, in its lowest form found. Molecules are chosen to fill series, and some have never been made.", "series": ["The ions of MCl3(NMe3), in the gas", "The ions of B(NMe3)X3, in the gas", "The ions of BCl3L (L neutral), in the gas", "The ions of BClₙ(NMe3), in the gas"], "method": {"structure": "The lowest form found of the neutral, a singlet, from starts that the learned potential OrbMol-v2 proposed. It was relaxed in ωB97X-D3(BJ), in PySCF.", "cross_section": "The binary-encounter-Bethe (BEB) model of Kim and Rudd (Phys. Rev. A 50, 3954), a formula with no fitted constant, on the binding and kinetic energies of Hartree–Fock orbitals from PySCF 2.15.1. Those are in def2-TZVP. The level with the largest share (94%) of the orbital that ωB97X-D3(BJ)'s ion lacks is moved to ωB97M-V's vertical ionisation energy, as is any that lies above that, and the others keep Hartree–Fock's energies, which are often too deep. The rates depend strongly on those levels, so they're rougher than the peak. It's the total over all the ions that a collision gives, but leaves out excitation followed by autoionisation. Orbitals of like energies are listed together. Atoms beyond Ne have that basis uncontracted, and SBKJC core potentials, after Huo and Kim (Chem. Phys. Lett. 319, 576). Ionisation from those cores is left out.", "on_G₀W₀'s_levels": "The same sum, on ωB97X-D3(BJ)'s orbitals in that basis, with their binding energies from PySCF's G₀W₀ (density-fitted, by analytic continuation), and with no level moved. Each estimates a band of the photoelectron spectrum, without spin–orbit coupling, though beyond about 20 eV a real band often breaks up into satellites. Levels that DFT puts deeper than 40 eV only keep DFT's energies, and are marked so. A level's make-up is Löwdin's, in the free atoms' orbitals.", "dipole_and_polarisability": "ωB97M-V without its VV10 term, in PySCF, with all electrons in x2c-TZVPPall and diffuse functions. The polarisability is the electronic part alone, from the dipole in small static fields."}, "checks_against_measurements": ["On 13 measured peak cross sections of main-group molecules (etchants, CO2 and halides of Si, Ga, Ge and Sn), BEB on Hartree–Fock's levels is off by a mean of 1.54 Å² (20.6%), and it misses the limits that were set beforehand (20% in values, 50% in their differences, and 85% of those with the right sign). Its mean signed error is -9.8%, and its largest is 3.71 Å². Its differences between related molecules are 38% off, and 10 of the 11 that are clearly not zero have the right sign. On those 13, BEB on G₀W₀'s levels is off by 22.7%, and misses the limits too. On 7 more (alcohols, oxides of nitrogen and C2H2), which are too few to judge, the two are off by 12.5% and 20.6%, or 16.1% and 19.5% with a rough value for SiMe4.", "The rates, and the cross sections away from the peak, aren't checked.", "On 240 measured photoelectron bands up to 20 eV, of 50 small closed-shell molecules with no metal (matched in order), G₀W₀ is off by a mean of 0.24 eV (1.6%) and at most 1.0 eV, which passes the limit of 3% that was set beforehand. On 58 measured first bands of closed shells, many with heavy atoms, G₀W₀ is off by a mean of 0.15 eV (1.3%) and at most 0.5 eV, which passes the limit of 3% that was set beforehand. Radicals' aren't checked.", "On 16 measured polarisabilities (of hydrides, halides, three metallocenes and OsO4), ωB97M-V is off by a mean of 0.31 Å³ (3.6%), which passes the limit of 6% that was set beforehand, as do its trends. It had no case like this one, so this counts as unchecked."], "vertical_ionisation_energy_eV": {"ωB97M-V": 10.14, "PBE0-D3(BJ)": 9.75, "r²SCAN-D4": 9.52, "B2GP-PLYP-D3(BJ)": 10.01, "CCSD(T)": 10.28}, "Hartree–Fock_orbitals_[binding_eV,kinetic_eV,electrons]": [[11.0, 25.8, 2, "moved to the ionisation energy"], [11.4, 25.5, 4], [12.2, 23.8, 4], [12.2, 28.5, 2], [14.4, 25.9, 4], [14.6, 31.9, 2], [15.3, 33.7, 4], [15.5, 29.6, 2], [16.6, 27.0, 4], [17.4, 25.6, 2], [18.8, 31.6, 4], [20.4, 30.5, 2], [24.3, 37.7, 2], [27.3, 36.2, 4], [28.8, 16.0, 4], [30.3, 15.9, 2], [35.9, 46.0, 2], [210.1, 297.0, 2], [307.3, 435.9, 6], [426.6, 602.0, 2]], "BEB_cross_section_Å²": {"12 eV": 0.4, "15 eV": 2.34, "20 eV": 6.87, "30 eV": 13.7, "50 eV": 19.6, "70 eV": 20.9, "100 eV": 20.3, "200 eV": 16.0, "500 eV": 9.3, "1000 eV": 5.61}, "its_peak": {"eV": 74, "Å²": 20.9}, "BEB_rate_coefficient_for_Maxwellian_electrons_m³_per_s": {"kT = 2 eV": {"value": 3.5e-16, "with_the_methods'_highest_and_lowest_ionisation_energies": [3.4e-16, 4.1e-16]}, "kT = 3 eV": {"value": 3.3e-15, "with_the_methods'_highest_and_lowest_ionisation_energies": [3.3e-15, 3.6e-15]}, "kT = 5 eV": {"value": 2.4e-14, "with_the_methods'_highest_and_lowest_ionisation_energies": [2.4e-14, 2.5e-14]}, "kT = 10 eV": {"value": 1.4e-13, "with_the_methods'_highest_and_lowest_ionisation_energies": [1.4e-13, 1.4e-13]}}, "on_G₀W₀'s_levels": {"G₀W₀_levels_[binding_eV,kinetic_eV,electrons,make-up]": [[10.4, 26.1, 2, "99% Cl 3p"], [10.7, 25.8, 4, "97% Cl 3p"], [11.4, 29.3, 2, "80% Cl 3p"], [11.5, 23.9, 4, "98% Cl 3p"], [13.5, 26.3, 4, "68% Cl 3p"], [13.6, 32.5, 2, "21% Cl 3p, 20% C 2p"], [14.4, 34.1, 4, "50% C 2p, 31% H 1s"], [14.6, 30.2, 2, "58% C 2p, 40% H 1s"], [15.6, 27.2, 4, "55% C 2p, 30% H 1s"], [16.1, 26.2, 2, "49% Cl 3p"], [17.4, 32.6, 4, "45% C 2p, 23% N 2p"], [18.6, 30.9, 2, "30% C 2p, 28% N 2p"], [21.7, 38.4, 2, "32% H 1s, 25% C 2s"], [24.1, 36.6, 4, "43% C 2s, 27% H 1s"], [24.3, 16.8, 4, "72% Cl 3s"], [25.4, 16.3, 2, "70% Cl 3s"], [30.7, 46.7, 2, "45% N 2s, 21% C 2s"], [189.3, 296.6, 2, "100% B 1s", "DFT's"], [281.2, 435.5, 6, "99% C 1s", "DFT's"], [395.3, 601.5, 2, "100% N 1s", "DFT's"]], "BEB_cross_section_Å²": {"12 eV": 0.715, "15 eV": 3.22, "20 eV": 8.54, "30 eV": 16.2, "50 eV": 22.4, "70 eV": 23.5, "100 eV": 22.6, "200 eV": 17.6, "500 eV": 10.2, "1000 eV": 6.12}, "its_peak": {"eV": 71, "Å²": 23.5}, "BEB_rate_coefficient_for_Maxwellian_electrons_m³_per_s": {"kT = 2 eV": 4.8e-16, "kT = 3 eV": 4.3e-15, "kT = 5 eV": 3e-14, "kT = 10 eV": 1.6e-13}, "agreement": "Its first level, at 10.37 eV, is 2% above ωB97M-V's vertical ionisation energy. Its peak is 13% above that on Hartree–Fock's levels, and its rate at kT = 3 eV is 30% above theirs."}, "in_ωB97M-V": {"dipole_moment_D": 6.58, "mean_polarisability_Å³": 15.0}, "atoms_in_ωB97X-D3(BJ)_Å": "B 0.000 0.000 0.000; Cl 1.024 1.494 0.300; Cl 1.012 -1.527 0.116; Cl -0.855 0.103 -1.621; C -2.021 -1.266 0.990; N -1.154 -0.067 1.177; C -0.520 -0.149 2.525; C -2.015 1.150 1.133; H -2.500 -1.209 0.007; H -1.399 -2.166 1.039; H -2.781 -1.283 1.784; H 0.105 0.737 2.678; H -1.311 -0.195 3.287; H 0.105 -1.047 2.570; H -2.771 1.080 1.928; H -1.387 2.035 1.281; H -2.499 1.208 0.152", "run_times": ["ωB97X-D3(BJ) relaxations of a neutral species, with its vibrations, and its single points in four functionals and with spin–orbit coupling, and its ions at that structure, its Hartree–Fock orbitals and its dipole in small fields, in PySCF (17 atoms): 702 s on 8 vCPUs (AMD EPYC).", "ωB97X-D3(BJ) single points of a neutral and its cation, with the neutral's Hartree–Fock orbitals and G0W0 levels, in PySCF (17 atoms): 304 s on 8 vCPUs (AMD EPYC)."]}